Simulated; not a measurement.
{"formula": "Sr2OsO5", "space_group": "Pnma", "property": "a calculation that gave no result", "of": {"calculation": "the electrons' response", "settings": {"functional": "hse06"}}, "method": {"name": "the electrons' response in HSE06, for the crystal as relaxed in r²SCAN", "program": "dft"}, "notes": ["The remaining notes are on the crystal's structure and ground state.", "The ground state's band edges weren't searched for again with spin–orbit coupling, so its gap with that may be too wide. The ground state's two gaps alone don't show whether spin–orbit coupling has inverted the bands.", "The magnetic orders were compared without spin–orbit coupling, which is strong on Os, and can change which is lowest.", "r²SCAN can choose the wrong magnetic order, or give one to a crystal that really has none."], "caution": "The crystal's structure or ground state is in some doubt; see the notes after the results.", "structure": {"cell": {"a": 7.198, "b": 5.419, "c": 11.087}, "sites": [["Sr", "4c", 0.0121, 0.25, 0.219], ["Sr", "4c", 0.3396, 0.25, 0.9169], ["Os", "4c", 0.3253, 0.25, 0.561], ["O", "4a", 0, 0, 0], ["O", "4c", 0.2151, 0.25, 0.3969], ["O", "4c", 0.4618, 0.25, 0.7064], ["O", "8d", 0.1678, 0.0019, 0.611]], "relaxed_in": "r²SCAN", "starting_structure": "a calculated one from the Materials Cloud three-dimensional crystals database, as copied in the data set Massive Atomic Diversity"}, "ground_state": {"method": "r²SCAN", "program": "dft", "energy_above_hull_meV_per_atom": 18, "magnetic_order": "antiferromagnetic"}, "notes_on_the_results": {"notes": ["The electrons, or their response, did not reach self-consistency.", "The remaining notes are on the crystal's structure and ground state.", "The crystal lies 18 meV per atom above another structure of this formula, one from our own calculations in space group C2/m.", "In its magnetic order, a distortion strains the crystal by up to 0.2% and shifts atoms by up to 0.06 Å, which is averaged out in the structure that is given.", "Without a U, the gap in r²SCAN of a compound with moments on an open d shell can be several times too narrow."]}, "run_times": {"this_calculation": ["HSE06 single point (64 atoms, 8 k-points, spin-polarised): 7.0 min on 16 vCPUs (Intel Xeon).", "HSE06 DFPT permittivity and Born charges with their ground state, stopped by an error, 2 runs (64 atoms, 8 k-points, spin-polarised): 3.6 to 4.8 h each on 32 vCPUs (Intel Xeon).", "Together these used 272 vCPU-hours."]}}